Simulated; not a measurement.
{"material": "amorphous La₀.₈Ti₀.₂O₁.₆ on InGaAs₂", "family": "amorphous insulators on silicon, germanium and other cubic channels", "design": {"channel": "InGaAs2", "host": "La", "guest": "Ti", "share": 0.2, "nitrogen": 0}, "what": "one periodic stack of amorphous La₀.₈Ti₀.₂O₁.₆ and InGaAs₂(001), with two interfaces", "formula": "Ga24In24La40Ti10As40O92", "method": "A stack is periodic, with two abrupt interfaces on InGaAs₂(001), and has no native oxide, interlayer, hydrogen or fixed charge. Both of the channel's faces end in Ga and In. The insulator has just enough extra anions to take the electrons of the faces' cut bonds. The channel is an unstrained, ordered cell of eight atoms, and not a random alloy. The insulator was melted and quenched between the faces by the learned potential PET-MAD, with every mass set to 25 u, under restraints that keep the channel whole, its back bonds free of anions, the anions apart and the film unpolarised. Then r²SCAN relaxed it for up to about eight steps at one k-point, with the channel's inner planes held, and lined up the two sides by the potentials at their atoms. The insulator's edges are medians over 6 cells of the glass alone, which PET-MAD quenched and r²SCAN relaxed. They are from PBE0 with 1/ε∞ of exact exchange, in one snapshot of PET-MAD's zero-point and 300 K vibrations. The channel's edges are HSE06's at r²SCAN's lattice, with the valence edge raised as spin–orbit coupling raises r²SCAN's. The code is our DFT code, but for the channel's lattice and spin–orbit shift and the glass's ε∞, which are VASP's.", "check_against_measurements": {"summary": "This method failed its check, against internal photoemission from one group on 12 channels and photoemission from seven groups on silicon. Between channels, a change in the insulator's conduction edge over the channel's valence edge was 0.68 eV off (root mean square), where 0.5 was allowed and predicting no change gives 0.70. A change of insulator was 0.69 eV off for electrons, against 0.64, and 0.87 for holes, against 0.92. Without silica, both were about twice as far off as predicting no change. Against internal photoemission, the conduction edges of insulators other than silica lay 0.5 eV too low on silicon, on average, and 0.5 eV too high on germanium. Barriers for holes were 0.7 eV too high on average, and Al₂O₃'s and HfO₂'s on silicon 0.9 to 2.3 eV too high. Nine of the alloy channels weren't compared, SiGe among them. The channel's gap, which the barrier for electrons subtracts, is unchecked, as are the density, the permittivity and the bonds.", "properties": {}}, "caveats": ["The potential feels no long-range field, and it sets where the ions near the interface end up, and so the interface's dipole. Melting eight pairs again in r²SCAN moved their mean barriers by up to 0.7 eV, and the standard errors leave that out.", "A stack has a gap if r²SCAN gives it over 0.3 eV at its one k-point. The others are averaged in, and the mean is unsound if they are the majority.", "By our own rule, a cell is partly crystallised if its cations' strongest Bragg peak is over half a perfect crystal's. Glassy ones have 0.15 to 0.4 of it, and some lie between.", "The hybrid's gaps of these glasses can miss those of real films by about 2 eV either way. Silica's is 9.9 eV against a measured 8.9 (Afanas'ev and Stesmans, 2000)."], "this_stack": {"electron_barrier_ev": 2.923, "hole_barrier_ev": 2.01, "r2scan_gap_at_one_k_point_ev": 1.4}, "mean_of_all_stacks": {"electron_barrier_ev": 2.928, "hole_barrier_ev": 2.005, "percent_with_a_gap": 100.0}, "partly_crystallised": false, "strongest_bragg_peak_of_the_cations": 0.268, "mean_atom_of_the_channel_faces": {"bonds_to_insulator_anions": 1.938, "bonds_to_insulator_cations": 0.0, "bonds_along_the_face": 0.0, "share_with_under_four_bonds": 0.062}, "largest_force_left_ev_angstrom": 0.614, "quench_ps": 13.8, "structure_from_learned_potential": {"lattice_angstrom": [[11.782, 0.0, 0.0], [0.0, 11.782, 0.0], [0.0, 0.0, 33.394]], "sites_fractional": [["Ga", 0.0556, 0.9912, 0.4434], ["In", 0.2406, 0.2335, 0.4569], ["Ga", 0.0164, 0.4843, 0.4429], ["In", 0.2965, 0.7514, 0.4346], ["Ga", 0.4884, 0.9878, 0.4353], ["In", 0.8135, 0.2584, 0.4483], ["Ga", 0.5382, 0.4952, 0.4437], ["In", 0.7395, 0.7349, 0.4441], ["As", 0.1249, 0.3595, 0.3989], ["As", 0.3811, 0.1357, 0.399], ["As", 0.137, 0.8594, 0.395], ["As", 0.4123, 0.608, 0.3943], ["As", 0.6398, 0.3551, 0.4019], ["As", 0.9132, 0.1145, 0.401], ["As", 0.6213, 0.8702, 0.3959], ["As", 0.8949, 0.6267, 0.4018], ["Ga", 0.0043, 0.2512, 0.3532], ["In", 0.2572, 0.0072, 0.3531], ["Ga", 0.0005, 0.7488, 0.3536], ["In", 0.2503, 0.4962, 0.3546], ["Ga", 0.503, 0.2489, 0.3547], ["In", 0.7572, 0.0053, 0.3551], ["Ga", 0.5049, 0.751, 0.3511], ["In", 0.7549, 0.5018, 0.356], ["As", 0.1151, 0.125, 0.3087], ["As", 0.385, 0.375, 0.3087], ["As", 0.1151, 0.625, 0.3087], ["As", 0.385, 0.875, 0.3087], ["As", 0.6151, 0.125, 0.3087], ["As", 0.885, 0.375, 0.3087], ["As", 0.6151, 0.625, 0.3087], ["As", 0.885, 0.875, 0.3087], ["Ga", 0.0, 0.0, 0.2646], ["In", 0.25, 0.25, 0.2646], ["Ga", 0.0, 0.5, 0.2646], ["In", 0.25, 0.75, 0.2646], ["Ga", 0.5, 0.0, 0.2646], ["In", 0.75, 0.25, 0.2646], ["Ga", 0.5, 0.5, 0.2646], ["In", 0.75, 0.75, 0.2646], ["As", 0.1151, 0.375, 0.2205], ["As", 0.385, 0.125, 0.2205], ["As", 0.1151, 0.875, 0.2205], ["As", 0.385, 0.625, 0.2205], ["As", 0.6151, 0.375, 0.2205], ["As", 0.885, 0.125, 0.2205], ["As", 0.6151, 0.875, 0.2205], ["As", 0.885, 0.625, 0.2205], ["Ga", 0.0, 0.25, 0.1764], ["In", 0.25, 0.0, 0.1764], ["Ga", 0.0, 0.75, 0.1764], ["In", 0.25, 0.5, 0.1764], ["Ga", 0.5, 0.25, 0.1764], ["In", 0.75, 0.0, 0.1764], ["Ga", 0.5, 0.75, 0.1764], ["In", 0.75, 0.5, 0.1764], ["As", 0.1151, 0.125, 0.1323], ["As", 0.385, 0.375, 0.1323], ["As", 0.1151, 0.625, 0.1323], ["As", 0.385, 0.875, 0.1323], ["As", 0.6151, 0.125, 0.1323], ["As", 0.885, 0.375, 0.1323], ["As", 0.6151, 0.625, 0.1323], ["As", 0.885, 0.875, 0.1323], ["Ga", 0.991, 0.0075, 0.0883], ["In", 0.2551, 0.2477, 0.0903], ["Ga", 0.9963, 0.504, 0.0884], ["In", 0.252, 0.7482, 0.0877], ["Ga", 0.4998, 0.0012, 0.0886], ["In", 0.7496, 0.2502, 0.0857], ["Ga", 0.4982, 0.5022, 0.0877], ["In", 0.7481, 0.7497, 0.088], ["As", 0.1306, 0.3855, 0.0485], ["As", 0.391, 0.1317, 0.0436], ["As", 0.1099, 0.8813, 0.0482], ["As", 0.38, 0.6186, 0.0407], ["As", 0.6126, 0.3812, 0.0413], ["As", 0.8791, 0.1281, 0.0367], ["As", 0.6073, 0.8723, 0.0438], ["As", 0.8746, 0.6191, 0.0418], ["Ga", 0.0404, 0.2561, 0.004], ["In", 0.2213, 0.0348, 0.0096], ["Ga", 0.9821, 0.7676, 0.0068], ["In", 0.2654, 0.4741, 0.9939], ["Ga", 0.479, 0.2772, 0.9977], ["In", 0.7505, 0.967, 0.9947], ["Ga", 0.509, 0.7303, 0.9989], ["In", 0.7214, 0.5189, 0.9928], ["O", 0.8546, 0.8803, 0.8664], ["O", 0.772, 0.9488, 0.6961], ["O", 0.2568, 0.4233, 0.837], ["O", 0.9197, 0.0508, 0.918], ["O", 0.8938, 0.4078, 0.4666], ["Ti", 0.8802, 0.7134, 0.8532], ["O", 0.0642, 0.873, 0.9132], ["O", 0.4668, 0.132, 0.8828], ["O", 0.6043, 0.404, 0.8087], ["O", 0.566, 0.7932, 0.6363], ["O", 0.1199, 0.1479, 0.976], ["La", 0.573, 0.9153, 0.696], ["La", 0.8473, 0.0458, 0.6349], ["O", 0.913, 0.6574, 0.5328], ["O", 0.0646, 0.3815, 0.635], ["La", 0.8521, 0.5743, 0.7634], ["O", 0.4544, 0.22, 0.7854], ["La", 0.1066, 0.5639, 0.7099], ["O", 0.7437, 0.8994, 0.5851], ["Ti", 0.7966, 0.2493, 0.5618], ["O", 0.5357, 0.3867, 0.8924], ["O", 0.9316, 0.6642, 0.7095], ["O", 0.2428, 0.2242, 0.6403], ["O", 0.7434, 0.6457, 0.8456], ["Ti", 0.6027, 0.287, 0.7759], ["La", 0.8419, 0.2599, 0.9402], ["O", 0.7026, 0.225, 0.8898], ["La", 0.0489, 0.3816, 0.8269], ["O", 0.3997, 0.877, 0.4614], ["O", 0.2645, 0.6826, 0.875], ["O", 0.3849, 0.0329, 0.689], ["O", 0.1085, 0.5512, 0.4796], ["La", 0.3593, 0.4988, 0.8897], ["La", 0.5451, 0.2407, 0.5034], ["O", 0.298, 0.2452, 0.7236], ["O", 0.4766, 0.7628, 0.7249], ["O", 0.5267, 0.3732, 0.7312], ["O", 0.1815, 0.6237, 0.5659], ["O", 0.1183, 0.9926, 0.7199], ["O", 0.2142, 0.4054, 0.5752], ["Ti", 0.5937, 0.9002, 0.5997], ["La", 0.3489, 0.7074, 0.606], ["O", 0.3811, 0.3634, 0.9685], ["O", 0.3468, 0.0259, 0.7681], ["O", 0.586, 0.0274, 0.6311], ["O", 0.5589, 0.1957, 0.9586], ["O", 0.9173, 0.0436, 0.79], ["O", 0.9855, 0.5917, 0.8627], ["O", 0.4827, 0.3018, 0.6351], ["La", 0.3449, 0.3865, 0.774], ["O", 0.3158, 0.6789, 0.4906], ["La", 0.3216, 0.3948, 0.6603], ["La", 0.2831, 0.5, 0.5149], ["O", 0.5361, 0.8718, 0.8641], ["O", 0.8921, 0.8689, 0.9776], ["O", 0.6193, 0.9247, 0.7736], ["La", 0.6447, 0.7446, 0.9085], ["O", 0.5211, 0.0608, 0.4815], ["O", 0.2251, 0.0789, 0.5757], ["La", 0.6368, 0.271, 0.6773], ["O", 0.7603, 0.1886, 0.5034], ["Ti", 0.4021, 0.1292, 0.7322], ["La", 0.1315, 0.0595, 0.9099], ["La", 0.5744, 0.4751, 0.5964], ["O", 0.0637, 0.146, 0.8524], ["O", 0.2657, 0.8371, 0.6491], ["Ti", 0.5559, 0.241, 0.9053], ["La", 0.2292, 0.7678, 0.9388], ["La", 0.7315, 0.4261, 0.861], ["O", 0.9748, 0.9036, 0.478], ["O", 0.9021, 0.1826, 0.7052], ["O", 0.4571, 0.4253, 0.4833], ["O", 0.2308, 0.8528, 0.5511], ["O", 0.9221, 0.4272, 0.7118], ["La", 0.8696, 0.4361, 0.637], ["La", 0.503, 0.0398, 0.8188], ["Ti", 0.9055, 0.3062, 0.7434], ["La", 0.4647, 0.9774, 0.9311], ["O", 0.9882, 0.5866, 0.6182], ["O", 0.5628, 0.1249, 0.7234], ["La", 0.9876, 0.546, 0.933], ["O", 0.0674, 0.6893, 0.9708], ["O", 0.9897, 0.3555, 0.9649], ["La", 0.1071, 0.2377, 0.5849], ["La", 0.5089, 0.7409, 0.5083], ["O", 0.7535, 0.5581, 0.5884], ["La", 0.1257, 0.9246, 0.6067], ["O", 0.2163, 0.5687, 0.644], ["O", 0.0755, 0.5296, 0.7779], ["O", 0.866, 0.7203, 0.9147], ["O", 0.4615, 0.6063, 0.5562], ["O", 0.9284, 0.7337, 0.8016], ["Ti", 0.127, 0.5205, 0.6041], ["La", 0.1215, 0.0556, 0.7911], ["Ti", 0.3886, 0.7781, 0.8595], ["O", 0.0339, 0.1032, 0.6324], ["La", 0.8674, 0.7333, 0.5978], ["O", 0.373, 0.776, 0.8063], ["O", 0.3227, 0.902, 0.8856], ["O", 0.4405, 0.7854, 0.9528], ["O", 0.6662, 0.1567, 0.8075], ["La", 0.086, 0.7446, 0.5156], ["O", 0.9799, 0.8633, 0.5621], ["O", 0.1446, 0.7405, 0.7363], ["O", 0.6688, 0.3479, 0.549], ["O", 0.9053, 0.3552, 0.5618], ["O", 0.1299, 0.8891, 0.814], ["O", 0.4898, 0.6523, 0.8713], ["La", 0.8598, 0.0964, 0.8518], ["La", 0.8332, 0.9604, 0.5207], ["La", 0.1088, 0.1735, 0.6917], ["O", 0.6243, 0.6527, 0.9726], ["O", 0.8735, 0.1112, 0.5671], ["O", 0.8713, 0.3878, 0.7946], ["O", 0.9568, 0.8709, 0.6472], ["O", 0.482, 0.8817, 0.5618], ["O", 0.6721, 0.4592, 0.663], ["O", 0.7681, 0.2503, 0.619], ["La", 0.9646, 0.8494, 0.7151], ["O", 0.17, 0.0663, 0.4695], ["La", 0.5375, 0.5681, 0.7037], ["O", 0.7045, 0.8177, 0.4969], ["La", 0.3966, 0.1242, 0.6155], ["O", 0.051, 0.2683, 0.7622], ["Ti", 0.9138, 0.8813, 0.9194], ["La", 0.807, 0.51, 0.5215], ["La", 0.7613, 0.0677, 0.7514], ["La", 0.5761, 0.746, 0.7926], ["O", 0.7837, 0.4597, 0.9377], ["O", 0.3113, 0.5014, 0.7218], ["La", 0.1412, 0.7043, 0.8107], ["O", 0.4348, 0.1659, 0.5503], ["O", 0.7366, 0.277, 0.7433], ["O", 0.9037, 0.3284, 0.8791], ["O", 0.2716, 0.9705, 0.9555], ["La", 0.2876, 0.8623, 0.719], ["O", 0.2154, 0.5374, 0.9388], ["O", 0.6362, 0.5975, 0.4699], ["O", 0.4465, 0.5536, 0.642], ["O", 0.6693, 0.9265, 0.9408], ["La", 0.3252, 0.0046, 0.5199], ["O", 0.6713, 0.6316, 0.7503]]}, "structure_after_r2scan": {"lattice_angstrom": [[11.782, 0.0, 0.0], [0.0, 11.782, 0.0], [0.0, 0.0, 33.394]], "sites_fractional": [["Ga", 0.0294, 0.0106, 0.4425], ["In", 0.2275, 0.2175, 0.4326], ["Ga", 0.9987, 0.4983, 0.4437], ["In", 0.2869, 0.7721, 0.4363], ["Ga", 0.5091, 0.984, 0.4403], ["In", 0.7969, 0.2713, 0.4476], ["Ga", 0.5126, 0.4955, 0.4437], ["In", 0.7236, 0.7276, 0.446], ["As", 0.113, 0.3751, 0.3973], ["As", 0.3982, 0.1248, 0.3975], ["As", 0.1226, 0.8708, 0.3976], ["As", 0.3998, 0.6217, 0.3962], ["As", 0.6281, 0.3641, 0.4017], ["As", 0.8988, 0.1281, 0.3997], ["As", 0.6205, 0.8654, 0.3949], ["As", 0.8857, 0.6325, 0.4013], ["Ga", 0.0007, 0.2506, 0.3519], ["In", 0.2533, 0.0012, 0.3532], ["Ga", 0.9994, 0.7507, 0.3536], ["In", 0.2536, 0.5023, 0.3541], ["Ga", 0.5067, 0.2552, 0.3534], ["In", 0.755, 0.0032, 0.3548], ["Ga", 0.5023, 0.7495, 0.3509], ["In", 0.7521, 0.502, 0.3558], ["As", 0.1151, 0.125, 0.3087], ["As", 0.385, 0.375, 0.3087], ["As", 0.1151, 0.625, 0.3087], ["As", 0.385, 0.875, 0.3087], ["As", 0.6151, 0.125, 0.3087], ["As", 0.885, 0.375, 0.3087], ["As", 0.6151, 0.625, 0.3087], ["As", 0.885, 0.875, 0.3087], ["Ga", 0.0, 0.0, 0.2646], ["In", 0.25, 0.25, 0.2646], ["Ga", 0.0, 0.5, 0.2646], ["In", 0.25, 0.75, 0.2646], ["Ga", 0.5, 0.0, 0.2646], ["In", 0.75, 0.25, 0.2646], ["Ga", 0.5, 0.5, 0.2646], ["In", 0.75, 0.75, 0.2646], ["As", 0.1151, 0.375, 0.2205], ["As", 0.385, 0.125, 0.2205], ["As", 0.1151, 0.875, 0.2205], ["As", 0.385, 0.625, 0.2205], ["As", 0.6151, 0.375, 0.2205], ["As", 0.885, 0.125, 0.2205], ["As", 0.6151, 0.875, 0.2205], ["As", 0.885, 0.625, 0.2205], ["Ga", 0.0, 0.25, 0.1764], ["In", 0.25, 0.0, 0.1764], ["Ga", 0.0, 0.75, 0.1764], ["In", 0.25, 0.5, 0.1764], ["Ga", 0.5, 0.25, 0.1764], ["In", 0.75, 0.0, 0.1764], ["Ga", 0.5, 0.75, 0.1764], ["In", 0.75, 0.5, 0.1764], ["As", 0.1151, 0.125, 0.1323], ["As", 0.385, 0.375, 0.1323], ["As", 0.1151, 0.625, 0.1323], ["As", 0.385, 0.875, 0.1323], ["As", 0.6151, 0.125, 0.1323], ["As", 0.885, 0.375, 0.1323], ["As", 0.6151, 0.625, 0.1323], ["As", 0.885, 0.875, 0.1323], ["Ga", 0.9892, 0.0078, 0.0876], ["In", 0.2524, 0.2497, 0.0897], ["Ga", 0.9928, 0.5059, 0.0882], ["In", 0.2475, 0.7533, 0.0871], ["Ga", 0.4953, 0.0021, 0.0879], ["In", 0.7477, 0.2515, 0.0851], ["Ga", 0.4976, 0.5034, 0.0872], ["In", 0.7437, 0.7532, 0.0875], ["As", 0.1279, 0.3899, 0.049], ["As", 0.3754, 0.1216, 0.0427], ["As", 0.1045, 0.8821, 0.0462], ["As", 0.379, 0.6235, 0.0419], ["As", 0.6074, 0.3796, 0.0414], ["As", 0.8757, 0.1266, 0.0375], ["As", 0.6041, 0.8767, 0.0434], ["As", 0.8613, 0.6122, 0.0434], ["Ga", 0.026, 0.2631, 0.0069], ["In", 0.1965, 0.0437, 0.0025], ["Ga", 0.9726, 0.7569, 0.0095], ["In", 0.2703, 0.4735, 0.9959], ["Ga", 0.473, 0.2657, 0.0008], ["In", 0.7439, 0.9722, 0.9925], ["Ga", 0.5037, 0.7375, 0.9981], ["In", 0.7076, 0.5169, 0.99], ["O", 0.823, 0.8664, 0.8682], ["O", 0.7296, 0.9749, 0.6975], ["O", 0.2413, 0.4332, 0.8391], ["O", 0.8994, 0.0258, 0.9184], ["O", 0.8832, 0.4153, 0.4666], ["Ti", 0.8616, 0.7131, 0.8511], ["O", 0.0466, 0.8451, 0.9148], ["O", 0.475, 0.1415, 0.8843], ["O", 0.5678, 0.4227, 0.8135], ["O", 0.5369, 0.8082, 0.6382], ["O", 0.0916, 0.1584, 0.9725], ["La", 0.532, 0.9422, 0.6963], ["La", 0.8018, 0.0634, 0.6364], ["O", 0.8822, 0.6641, 0.528], ["O", 0.0335, 0.4026, 0.6377], ["La", 0.8041, 0.5941, 0.7618], ["O", 0.4099, 0.2431, 0.7847], ["La", 0.0778, 0.5941, 0.7116], ["O", 0.6982, 0.9137, 0.5811], ["Ti", 0.7628, 0.2644, 0.5649], ["O", 0.5348, 0.3869, 0.8982], ["O", 0.8969, 0.6834, 0.7095], ["O", 0.2041, 0.2394, 0.6389], ["O", 0.7295, 0.6374, 0.8426], ["Ti", 0.5606, 0.3109, 0.7791], ["La", 0.8873, 0.2461, 0.9286], ["O", 0.7147, 0.2301, 0.8918], ["La", 0.034, 0.4075, 0.8259], ["O", 0.3973, 0.8953, 0.4642], ["O", 0.2449, 0.7091, 0.8781], ["O", 0.3436, 0.0616, 0.6875], ["O", 0.0943, 0.5647, 0.4783], ["La", 0.3591, 0.5043, 0.887], ["La", 0.5308, 0.239, 0.502], ["O", 0.2556, 0.2724, 0.722], ["O", 0.4328, 0.7901, 0.7244], ["O", 0.4913, 0.4012, 0.7334], ["O", 0.1472, 0.6393, 0.5643], ["O", 0.0716, 0.0154, 0.7198], ["O", 0.1756, 0.4216, 0.5739], ["Ti", 0.553, 0.9115, 0.5998], ["La", 0.3046, 0.7275, 0.6035], ["O", 0.3723, 0.3498, 0.9731], ["O", 0.3, 0.0493, 0.7665], ["O", 0.5422, 0.0414, 0.6293], ["O", 0.5508, 0.1848, 0.961], ["O", 0.8749, 0.0302, 0.7885], ["O", 0.9843, 0.6138, 0.8595], ["O", 0.4442, 0.3199, 0.6339], ["La", 0.3042, 0.4164, 0.771], ["O", 0.2919, 0.7049, 0.4925], ["La", 0.2793, 0.4165, 0.6575], ["La", 0.2598, 0.5212, 0.5166], ["O", 0.5224, 0.8808, 0.8614], ["O", 0.8788, 0.8563, 0.9799], ["O", 0.5767, 0.9511, 0.7729], ["La", 0.6286, 0.7511, 0.9064], ["O", 0.5858, 0.0598, 0.4784], ["O", 0.1862, 0.0973, 0.5734], ["La", 0.5973, 0.301, 0.6807], ["O", 0.7476, 0.2151, 0.5035], ["Ti", 0.3594, 0.1558, 0.7323], ["La", 0.1257, 0.0164, 0.8937], ["La", 0.5395, 0.4888, 0.5963], ["O", 0.0059, 0.1462, 0.8552], ["O", 0.2223, 0.8586, 0.6469], ["Ti", 0.5652, 0.2424, 0.9094], ["La", 0.2177, 0.7527, 0.9459], ["La", 0.7179, 0.4323, 0.8615], ["O", 0.9471, 0.9323, 0.4784], ["O", 0.859, 0.2085, 0.7066], ["O", 0.4213, 0.4147, 0.4781], ["O", 0.1868, 0.867, 0.5533], ["O", 0.8947, 0.4486, 0.7145], ["La", 0.836, 0.4551, 0.6394], ["La", 0.4581, 0.0586, 0.8195], ["Ti", 0.869, 0.3282, 0.7461], ["La", 0.4513, 0.9895, 0.9318], ["O", 0.9463, 0.6008, 0.6136], ["O", 0.5218, 0.1499, 0.723], ["La", 0.9576, 0.546, 0.9301], ["O", 0.0573, 0.6725, 0.9751], ["O", 0.9669, 0.3679, 0.9714], ["La", 0.0668, 0.2554, 0.586], ["La", 0.4903, 0.747, 0.5103], ["O", 0.7147, 0.575, 0.5846], ["La", 0.0774, 0.9453, 0.607], ["O", 0.1732, 0.5933, 0.6426], ["O", 0.0961, 0.5413, 0.7776], ["O", 0.841, 0.7098, 0.9149], ["O", 0.4231, 0.6079, 0.5529], ["O", 0.9033, 0.7429, 0.7993], ["Ti", 0.0872, 0.539, 0.6029], ["La", 0.0699, 0.0738, 0.7904], ["Ti", 0.3674, 0.7967, 0.8603], ["O", 0.9905, 0.1237, 0.6331], ["La", 0.8247, 0.7505, 0.5937], ["O", 0.3389, 0.7909, 0.8078], ["O", 0.318, 0.9431, 0.8773], ["O", 0.4319, 0.7936, 0.9526], ["O", 0.6209, 0.1771, 0.8084], ["La", 0.0479, 0.76, 0.5147], ["O", 0.94, 0.875, 0.5602], ["O", 0.1069, 0.7718, 0.7404], ["O", 0.6306, 0.3519, 0.5493], ["O", 0.8747, 0.368, 0.5655], ["O", 0.1047, 0.925, 0.8303], ["O", 0.4695, 0.6664, 0.8683], ["La", 0.8162, 0.0578, 0.8534], ["La", 0.7849, 0.9852, 0.5165], ["La", 0.0668, 0.1984, 0.6915], ["O", 0.6128, 0.6554, 0.9716], ["O", 0.8269, 0.1216, 0.5685], ["O", 0.8446, 0.4159, 0.7968], ["O", 0.9091, 0.889, 0.6463], ["O", 0.4387, 0.8805, 0.5629], ["O", 0.636, 0.4847, 0.6628], ["O", 0.7323, 0.2706, 0.6211], ["La", 0.919, 0.8703, 0.716], ["O", 0.1509, 0.0914, 0.4661], ["La", 0.4899, 0.6009, 0.7007], ["O", 0.6825, 0.8151, 0.497], ["La", 0.3594, 0.1445, 0.6144], ["O", 0.0105, 0.2762, 0.7649], ["Ti", 0.8983, 0.8655, 0.923], ["La", 0.7792, 0.5135, 0.5212], ["La", 0.7199, 0.0961, 0.7527], ["La", 0.5393, 0.7706, 0.7912], ["O", 0.7686, 0.471, 0.9348], ["O", 0.2872, 0.5321, 0.7165], ["La", 0.119, 0.7299, 0.8135], ["O", 0.4067, 0.154, 0.5429], ["O", 0.7, 0.3055, 0.7475], ["O", 0.9219, 0.3845, 0.8833], ["O", 0.2525, 0.9671, 0.9516], ["La", 0.2463, 0.8912, 0.7162], ["O", 0.2442, 0.5496, 0.9415], ["O", 0.614, 0.5924, 0.4711], ["O", 0.4057, 0.5738, 0.638], ["O", 0.6573, 0.9296, 0.9401], ["La", 0.2836, 0.0048, 0.5221], ["O", 0.6305, 0.6576, 0.7477]]}, "definitions": "The barrier for holes is the channel's valence edge less the insulator's, and that for electrons is the insulator's conduction edge less the channel's. By our own rule, the glass's valence edge passes over one filled level for every 20 anions, which in oxides usually puts it 0.2 to 0.7 eV under the highest, and with nitrogen can put it further. Its conduction edge passes over up to as many empty levels that are spread over fewer than ten atoms.", "run_times": ["r²SCAN and HSE06 on the channel's crystal in our DFT code (8 atoms): 279 s on 16 vCPUs (AMD EPYC).", "melt, quench and vibrations of the glass with PET-MAD, 6 runs (91 atoms): 893 to 1,368 s each on 4 vCPUs (AMD EPYC, Intel Xeon).", "r²SCAN relaxation of the glass in our DFT code, 6 runs (91 atoms): 183 to 804 s each on 16 vCPUs (AMD EPYC, Intel Xeon).", "levels of the glass in our DFT code, once with HSE06 and twice with dielectric-dependent PBE0, 6 runs (91 atoms): 216 to 385 s each on 16 vCPUs (AMD EPYC).", "melt and quench of the insulator on the channel with PET-MAD, 10 runs (230 atoms): 538 to 1,530 s each on 16 vCPUs (AMD EPYC, Intel Xeon).", "r²SCAN relaxation of the stack in our DFT code, 10 runs (230 atoms): 314 to 923 s each on 16 vCPUs (AMD EPYC)."]}